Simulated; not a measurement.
{"formula": "MnVTe4", "space_group": "P2/m", "property": "plasma frequency and Fermi velocity", "method": {"name": "r²SCAN+rVV10", "program": "The DFT code and BoltzTraP2 26.3.1", "known_error": "In our tests on 28 metals, its plasma frequencies missed the measured ones by 13% in the median and were mostly too high, most of all in the magnets Fe and FeSn, at 1.7 and 2.6 times the measured."}, "notes": ["BoltzTraP2 interpolated the bands from 360 irreducible k-points. The sums over the Fermi surface are at 300 K, without spin–orbit coupling. The plasma frequency is Drude's, unscreened. All electrons are taken to have one mean free path λ, which isn't calculated. Correlations that make electrons heavier are left out.", "These are the figures of the magnetic order that is given, and can change much with that order.", "The remaining notes are on the crystal's structure and ground state.", "r²SCAN+rVV10 can give a metal moments that are too large, or that the real one lacks, and can choose the wrong order."], "values": {"plasma_frequency_eV": 2.75, "rms_fermi_velocity_1e5_m_per_s": 4.85, "resistivity_times_mean_free_path_1e-16_ohm_m2": 34.3, "lowest_plasma_frequency_eV": 2.21, "highest_plasma_frequency_eV": 3.2, "resistivity_times_mean_free_path_along_best_axis_1e-16_ohm_m2": 25.0, "resistivity_times_mean_free_path_along_worst_axis_1e-16_ohm_m2": 49.3, "spin_polarisation_of_current_percent": -14}, "structure": {"cell": {"a": 6.665, "b": 3.697, "c": 6.858, "beta": 108.27}, "sites": [["Mn", "1a", 0, 0, 0], ["V", "1e", 0.5, 0.5, 0], ["Te", "2m", 0.2489, 0, 0.7514], ["Te", "2n", 0.2466, 0.5, 0.2458]], "relaxed_in": "r²SCAN+rVV10", "starting_structure": "a calculated one from the Alexandria database"}, "ground_state": {"method": "r²SCAN+rVV10", "program": "dft", "energy_above_hull_meV_per_atom": 49, "magnetic_order": "ferromagnetic"}, "notes_on_the_results": {"notes": ["The plasma frequency is 3.20 eV along b, 2.76 at 3° from a and 2.21 at 3° from the normal to the ab plane, with a root mean square of 2.75.", "The resistivity times λ is 25.0 × 10⁻¹⁶ Ω m² along b, 36.9 at 3° from a and 49.3 at 3° from the normal to the ab plane, with a harmonic mean of 34.3.", "The mean plasma frequency is 1.81 eV for the majority spin and 2.08 eV for the minority spin, which add in squares. In these sums the two spins have 0.23 and 0.10 states per eV and atom, with root-mean-square velocities of 3.81 and 6.65 × 10⁵ m/s. With one relaxation time, the current's spin polarisation is 14%, in favour of the minority spin."]}, "run_times": {"this_property": ["r²SCAN+rVV10 single point with band energies, 3 runs (6 atoms, 560 k-points, spin-polarised): from 20 s (bands at 144 k-points) to 30 s (bands at 320 k-points) on 16 vCPUs (AMD EPYC), summing to 73 s.", "BoltzTraP2, band interpolation and Boltzmann transport, 2 runs (6 atoms, 8 bands): 6 s (144 irreducible k-points) and 7 s (360 irreducible k-points) on 4 vCPUs (AMD EPYC).", "Together these used 20 vCPU-minutes."]}}